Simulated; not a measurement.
{"formula": "La3FeAg", "space_group": "C2/m", "property": "relaxed structure and formation energy", "method": {"name": "r²SCAN", "program": "dft", "known_error": "On magnetic metals in our tests, it missed measured formation enthalpies by 0.08 eV per atom and volumes by 2% on average. Its competing phases and elements may have used any of our builds. Put on one zero, their energies agreed within 0.13 meV per atom in nine of ten, but about one magnetic run in fifty ended in another state."}, "notes": ["The hull is built from a list of measured and predicted phases of these elements, in the same method. Most of those were relaxed by a learned potential and then loosely by DFT, which in a few left the potential's cell as it was.", "In our tests the cohesive energies of 22 transition metals missed by 0.4 eV per atom on average, and a compound carries its elements' errors in proportion.", "The states at the Fermi level are averaged over about 0.1 eV.", "A label such as La1 counts that element's sites, in the structure's order.", "The formation energy is relative to double hcp La, ferromagnetic bcc Fe and fcc Ag.", "Our list of phases has no other structure of this formula, so none was compared.", "r²SCAN puts the magnetic metals Cr, Fe and Co too low in energy beside many of their compounds, so one that has been made can seem unstable, most of all where that element is among its competing phases. In our tests, the formation energies of CoSb, Co₂P, Zr₂Co, HfCo₂, FeGe, FeSi and Cr₃Si lay about 0.1 to 0.2 eV per atom above measured ones, but those of Pt's alloys with Cr or Fe (CrPt₃, FePt, FePt₃ and Fe₃Pt) lay about as far below.", "r²SCAN can give a metal moments that are too large, or that the real one lacks, and can choose the wrong order."], "structure": {"cell": {"a": 16.741, "b": 4.055, "c": 8.723, "beta": 95.82}, "sites": [["La", "4i", 0.0596, 0, 0.3063], ["La", "4i", 0.2374, 0, 0.6909], ["La", "4i", 0.3982, 0, 0.0532], ["Fe", "4i", 0.2229, 0, 0.0469], ["Ag", "4i", 0.4137, 0, 0.4239]], "relaxed_in": "r²SCAN", "before_relaxation": {"source": "a calculated one from the Alexandria database", "space_group": "C2/m", "cell": {"a": 16.335, "b": 3.941, "c": 8.828, "beta": 91.55}, "sites": [["La", "4i", 0.0513, 0, 0.2929], ["La", "4i", 0.2432, 0, 0.6922], ["La", "4i", 0.399, 0, 0.0613], ["Fe", "4i", 0.2328, 0, 0.0369], ["Ag", "4i", 0.4083, 0, 0.4357]]}}, "values": {"formation_energy_eV_per_atom": -0.016, "energy_above_hull_meV_per_atom": 93, "cohesive_energy_eV_per_atom": 3.88, "band_gap_eV": 0.0, "states_at_fermi_level_per_eV_per_atom": 0.86, "unenhanced_sommerfeld_coefficient_mJ_per_K2_per_mol_of_atoms": 2.02, "density_g_per_cm3": 6.54, "volume_Å3_per_atom": 29.45, "magnetic_order": "ferromagnetic", "kind_of_order_is_decided_in_this_method": true, "net_moment_μB_per_formula_unit": 2.32, "dimensions_of_bonding": 3, "is_polar": false, "nearest_neighbours_Å": {"Fe–Fe": 2.4, "La–Fe": 2.93, "Ag–Ag": 3.06, "La–Ag": 3.1}, "neighbours": {"La1": "4 Ag (2 at 3.10 and 2 at 3.41 Å), 1 Fe at 3.72 Å and 9 La at 3.86 to 4.09 Å", "La2": "3 Fe (2 at 3.08 and 1 at 3.14 Å), 3 Ag (2 at 3.32 and 1 at 3.94 Å) and 9 La at 3.91 to 4.05 Å", "La3": "3 Fe (1 at 2.93 and 2 at 2.94 Å), 1 Ag at 3.22 Å and 10 La at 3.62 to 4.05 Å", "Fe": "2 Fe at 2.40 Å (115° apart) and 7 La (6 at 2.93 to 3.14 and 1 at 3.72 Å)", "Ag": "1 Ag at 3.06 Å and 8 La (7 at 3.10 to 3.41 and 1 at 3.94 Å)"}, "lowest_mixture_of_other_formulas": [{"formula": "La2Ag", "space_group": "Pnma", "share_of_atoms": 0.6, "formation_energy_eV_per_atom": -0.181, "structure_is_by_analogy": true}, {"formula": "Fe", "share_of_atoms": 0.2}, {"formula": "La", "share_of_atoms": 0.2}], "energy_above_that_mixture_meV_per_atom": 93}, "notes_on_the_results": {"notes": ["DFT reaches this structure both by itself and after a learned potential has taken the relaxation's first steps. No distortion of lower symmetry was looked for, except any that an order of spins or orbitals brings, so the crystal may be unstable against one."]}, "run_times": {"relaxation_and_ground_state": ["The learned potential PET-OMat, first guess at the structure, which DFT may not use (10 atoms): 10 s on 4 vCPUs (AMD EPYC).", "r²SCAN single point, 3 runs (10 atoms): from 23 s (160 k-points, light settings) to 39 s (36 k-points, spin-polarised) on 4 vCPUs (AMD EPYC), summing to 1.7 min.", "r²SCAN single point, 17 runs (spin-polarised): from 24 s (10 atoms, 160 k-points, light settings) to 3.8 min (40 atoms, 96 k-points) on 16 vCPUs (AMD EPYC), summing to 24 min.", "r²SCAN relaxation, 5 runs (spin-polarised): from 27 s (10 atoms, 60 k-points, 7 steps) to 3.1 min (40 atoms, 40 k-points, 6 steps) on 16 vCPUs (AMD EPYC), summing to 7.8 min.", "r²SCAN single point with band energies (10 atoms, 384 k-points, bands at 233 k-points, spin-polarised): 87 s on 16 vCPUs (AMD EPYC).", "Together these used 8.9 vCPU-hours."]}}